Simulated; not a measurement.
{"formula": "KNp2Br6", "space_group": "C2/m", "property": "a calculation that gave no result", "of": {"calculation": "an absorption spectrum", "settings": {"gap": "HSE06", "wavelength": 589, "thickness": 500}}, "method": {"name": "an absorption spectrum, for the crystal as relaxed in r²SCAN+rVV10", "program": "dft"}, "notes": ["The remaining notes are on the crystal's structure and ground state.", "A partly filled 5f shell has several states in r²SCAN, and a calculation can end in one that is up to 0.1 eV per atom above the lowest, with another gap and another ranking of the magnetic orders. An order of the 5f electrons can distort a crystal far more here than it really does: in our tests it strained a cubic one by 3.5%.", "The ground state's moments on neptunium are the spins alone, without the orbital moments that spin–orbit coupling brings. The real moments on neptunium, and their order, may be quite different, or they may vanish.", "r²SCAN+rVV10 can choose the wrong magnetic order, or give one to a crystal that really has none."], "caution": "The crystal's structure or ground state is in some doubt; see the notes after the results.", "structure": {"cell": {"a": 7.672, "b": 12.391, "c": 7.028, "beta": 92.23}, "sites": [["K", "2a", 0, 0, 0], ["Np", "4h", 0, 0.3459, 0.5], ["Br", "4i", 0.345, 0, 0.7564], ["Br", "8j", 0.1825, 0.1848, 0.2603]], "relaxed_in": "r²SCAN+rVV10", "starting_structure": "a calculated one from the Alexandria database"}, "ground_state": {"method": "r²SCAN+rVV10", "program": "dft", "energy_above_hull_meV_per_atom": 102, "magnetic_order": "ferromagnetic", "kind_of_order_is_decided_in_this_method": false}, "notes_on_the_results": {"notes": ["The electrons settled in another state when the spectrum was calculated.", "The remaining notes are on the crystal's structure and ground state.", "The crystal's relaxation began in space group P-31m with 9 atoms in the primitive cell, and didn't keep that symmetry.", "In r²SCAN+rVV10, a gap as narrow as this crystal's is often half the real one, or less."]}, "run_times": {"this_calculation": ["r²SCAN+rVV10 single point with independent-particle optics, 2 runs (9 atoms, 64 k-points, spin-polarised): 36 s (1 k-point for the optics, 37 empty bands) and 3.0 min (81 empty bands, k·p interpolation between the k-points) on 16 vCPUs (AMD EPYC)."]}}